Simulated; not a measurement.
{"step": "AlI* + H* → Al* + HI*", "face": "IrAl(110)", "about": "Part of a network of reactions for the thermal atomic layer deposition of IrAl on itself. The slab was cut from the crystal at rev-vdW-DF2's lattice (a = 3.006 Å), and is 6.5 Å thick, with its lowest 50% of atoms held and Al and Ir outermost. In rev-vdW-DF2 it had the lowest surface energy, by only 1 to 3%, of 8 endings of 5 low-index faces that aren't polar, each in its smallest cell, at chemical potentials midway between those of the film's equilibria with its two neighbouring solids. In rev-vdW-DF2's tests of this slab with Cl, CO and an adatom, a finer k-mesh than the energies' moved an energy of adsorption by up to 0.04 eV (2.2%), a wider cell (where the site was the same) by 0.02 eV (1.0%), and more held layers by 0.08 eV (4.1%), where the percentages are of those energies' mean size.", "method": "Plane-wave PAW DFT in our DFT code. rev-vdW-DF2 made the structures and vibrations, from starts that learned potentials proposed, and r²SCAN+rVV10, optB88-vdW and RPBE are single points on those structures. optB88-vdW is close kin to rev-vdW-DF2, so their agreement shows little, and RPBE has no dispersion, so it binds large fragments too weakly. A star marks what is adsorbed. Each fragment is alone in its cell on a clean face, where a film that grows is crowded and rough. Energies are electronic, with no zero-point energy unless they say so. The slab is Al32Ir32, with its lowest 32 atoms held, in a cell of 1.02 nm² by 25 Å, with a dipole correction. Its k-mesh is 2×2 shifted for structures and 3×3 for energies, which are extrapolated from a Gaussian smearing of 0.2 eV. Each energy had a search for lower electronic states. rev-vdW-DF2's also tested for a magnet, and the other methods have spin only where it found one. Wavenumbers are with the slab held still, so by the reduced mass the stretch of a bond to one of its atoms is too low, by up to about half where that atom is much the lighter. Reactants and products are each at their lowest found, and apart, from runs that aren't among those timed here. Atoms count as bonded within 1.22 times the sum of their covalent radii plus 0.1 Å, and hollows of different stacking aren't told apart.", "search": "The learned potential PET-MAD began 36 scans and 80 guesses with the bonds half made, and refined the lowest. DFT tried 1 of the lowest paths, and a lower one may exist. Moves between sites and conformers are taken to be faster than the step. One calculator jumped between all these structures, which is the likely cause of any warning on its trajectory's energy.", "known_errors": ["Against 15 barriers of small molecules on Ru, Rh, Ir and NiAl, derived from measurements (three are those of functionals that match molecular beams, one of them RPBE), the mean absolute error was 0.41 eV (46% of the mean size) in rev-vdW-DF2, 0.50 (55%) in r²SCAN+rVV10, 0.35 (39%) in optB88-vdW and 0.16 (18%) in RPBE. On average rev-vdW-DF2 put the 7 from the gas 0.56 eV (77%) too low, the 5 splittings on the surface 0.29 eV (31%) too low and the 3 recombinations 0.28 eV (22%) too high. In rev-vdW-DF2, 29 differences between them of over 0.2 eV (0.87 on average) were 58% off, and 86% had the right sign. So rev-vdW-DF2 missed our pass mark (0.2 eV and 25%, with differences under 50% off and 85% right in sign). RPBE met it. Trends between faces are barely tested. No measured case had a halogen, a precursor or a large ligand, or was on Mo or a silicide.", "In all 26 whole reactions that were checked against tabulated enthalpies (of metal halides, carbonyls and RuO₄), all four methods put the way from the gaseous precursor to the film too far uphill, by a mean 1.6 to 1.9 eV a molecule (47% to 57% of the mean size). Their spread doesn't show this error, and how it's shared among the steps is unknown.", "A random 162 steps were searched again on PET-MAD alone, about three times as hard and from another seed. In rev-vdW-DF2 its top was over 0.1 eV lower (about 14% of a typical barrier) in 24, and that much higher in 11. Only 10 of the lower ones were converged saddles that lead to the products, and those were at most 0.5 eV lower.", "As a test of the program alone, VASP made r²SCAN+rVV10 single points on the same structures for 1099 steps of smaller fragments without spin. Its barriers differed from our DFT code's by a mean 0.004 eV (0.6% of their mean size), and by at most 0.03."], "outcome": "On the lowest proposed path DFT couldn't converge this step's saddle, so the barrier is only an estimate, which may be too high or too low. The top is no stationary point: DFT relaxed it with its reacting coordinates held where PET-MAD's path was highest, and with springs on any other bond within the adsorbate that was about to part. Its distances from the slab were held too, as a first relaxation slid away from that point or was otherwise unsound. ", "reaction_energy_eV": {"rev-vdW-DF2": 2.03, "r²SCAN+rVV10": 2.21, "optB88-vdW": 2.08, "RPBE": 2.34, "range": "0.31 eV, 14% of their mean size (0.18 eV without RPBE)", "signs": "agree"}, "in_rev-vdW-DF2": {"apart": {"AlI*": "Al to 2 Al and 2 Ir", "H*": "H to 1 Ir", "Al*": "Al to 2 Al and 2 Ir", "HI*": "I to 1 Ir"}, "at_the_top": {"bonds_to_the_slab_Å": {"Al1–Ir(s)": [2.39, 2.39], "Al1–Al(s)": [2.86, 2.86]}, "own_bonds_Å": {"I2–H3": 1.61}, "bader_charge_e": 1.23, "bader_charges_e": {"Al1": 1.21, "I2": 0.08, "H3": -0.05}, "work_function_eV": {"clean": 5.22, "with_it": 4.35}, "d_band_centre_of_the_bonded_atoms_when_clean_eV": -1.69, "largest_move_of_a_slab_atom_Å": 0.15, "wavenumbers_cm-1": "223i 167i 12i 11 12 149 243 331 2311", "structure_Å": "Al1 0.00 0.00 1.68; I2 0.74 -0.44 5.60; H3 -0.46 0.59 5.91; Al(s) 1.81 -1.28 -0.12; Al(s) -1.81 1.28 -0.12; Ir(s) 0.88 1.25 -0.16; Ir(s) -0.88 -1.24 -0.16"}}, "run_times": ["a search for a fragment's poses with the learned potential PET-MAD (66 atoms): 81 s on 16 vCPUs (AMD EPYC).", "a search for a step's saddles with the learned potential PET-MAD (67 atoms): 1,790 s on 16 vCPUs (AMD EPYC).", "rev-vdW-DF2 search for a saddle and its ends in our DFT code, with the learned potential PET-MAD choosing the steps (67 atoms): 727 s on 16 vCPUs (AMD EPYC).", "rev-vdW-DF2 relaxation of a slab in our DFT code (64 atoms): 18 s on 16 vCPUs (AMD EPYC).", "rev-vdW-DF2 single point on a slab in our DFT code, with a search for lower electronic states, 3 runs (64 to 67 atoms): 13 to 164 s each on 16 vCPUs (AMD EPYC).", "r²SCAN+rVV10 single point on a slab in our DFT code, with a search for lower electronic states, 2 runs (64 to 67 atoms): 77 to 79 s each on 16 vCPUs (AMD EPYC).", "optB88-vdW single point on a slab in our DFT code, with a search for lower electronic states, 2 runs (64 to 67 atoms): 30 to 41 s each on 16 vCPUs (AMD EPYC).", "RPBE single point on a slab in our DFT code, with a search for lower electronic states, 2 runs (64 to 67 atoms): 19 to 25 s each on 16 vCPUs (AMD EPYC).", "rev-vdW-DF2 relaxation of a held top in our DFT code, with the learned potential PET-MAD choosing the steps (67 atoms): 54 s on 16 vCPUs (AMD EPYC).", "rev-vdW-DF2 force constants of an adsorbate by finite differences in our DFT code (67 atoms): 250 s on 16 vCPUs (AMD EPYC)."]}